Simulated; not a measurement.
{"defect": "a vacancy of In", "place": "0.7 Å into the In₀.₅Al₀.₅As from interface 1, the (001) interface of In₀.₅Ga₀.₅As under In₀.₅Al₀.₅As", "stack": "In₀.₅Al₀.₅As on In₀.₅Ga₀.₅As(001)", "series": ["the In vacancy in a stack of In₀.₅Al₀.₅As on In₀.₅Ga₀.₅As(001), by its depth at interface 1, the (001) interface of In₀.₅Ga₀.₅As under In₀.₅Al₀.₅As"], "model": "The clean cell has 192 atoms and is 11.8 × 11.8 Å in the plane. It repeats 19 Å of In₀.₅Ga₀.₅As and 16 Å of In₀.₅Al₀.₅As, with no vacuum. The cell is a coherent (001) superlattice of 19 Å of In₀.₅Ga₀.₅As and 16 Å of In₀.₅Al₀.₅As, with InP's r²SCAN lattice constant in the plane (a = 5.907 Å). The In₀.₅Ga₀.₅As is stretched by 0.3%. The In₀.₅Al₀.₅As is stretched by 0.3%. An alloy is ordered, so that each site's four neighbours have their sublattice's mean composition, and its band edges differ somewhat from a random one's. It was built from the ideal lattices, and r²SCAN relaxed its atoms and its period.", "method": "Plane-wave PAW DFT in our DFT code, with waves that fade out about a cutoff of 510 eV and end at 561, the one k-point (¼, ¼, ¼) and 0.01 eV of Gaussian smearing. The meta-GGA r²SCAN and the screened hybrid HSE06 each relaxed all the atoms, at a fixed lattice. The learned potential PET-MAD, which knows no charge, relaxed 68 starts near this site and proposed 32 forms. Rough neutral single points, and then the relaxed states' orbitals, suggested which charges could be stable with the Fermi level between about -0.2 and 1.2 eV on HSE06's scale below. No charge past ±4 was tried, nor past ±2 in a cell that differs from the clean one only by an O atom or an added H. r²SCAN relaxed the likeliest forms, and some that were built by rule, with the charge +3, +2, +1, 0, −1, −2 or −3. In each charge that it held, it also relaxed any new form among the lowest two that another learned potential found from those forms and 32 or more distortions. That search had two rounds, whose starts and forms are counted together, repeats included. The second had more and other distortions, and handed up to twice as many forms to r²SCAN. HSE06 relaxed the lowest of them and further starts, with the charge +1, 0, −1, −2 or −3. Each charge's lowest state was then solved again, in every functional, with a free spin and a search for lower electronic states. A charge counts only if it stays at the defect. Its periodic images are removed by this study's own solution of Komsa and Pasquarello's model, with a Gaussian charge and a fitted dipole between layers of calculated permittivity, lined up at the far atoms. As a check, HSE06 relaxed each state again in a cell of twice the area, without that search. A layer's band edges are calculated apart, in the same functional on a k-mesh, and lined up by the potential at its inner atoms. They are the bulk material's, and lack a thin layer's confinement, though a monolayer's are those of the lone sheet. A crystal's have r²SCAN's shift from spin–orbit coupling, which nothing else has, and a glass's lie in the tails of its bands. No energy has vibrations or temperature.", "known_errors": "Against 10 measured levels of dangling bonds at Si and SiC under SiO₂, HSE06 was 0.58 eV off on average (28% of the gap). That failed our check, as it did no better between like cases than predicting no change. On Si its +1/0 levels were on average 0.31 eV too low (28%), and its 0/−1 levels 0.13 eV too high (12%). On SiC those of a C adatom over a second-layer C, which may not be the measured centre, were 2.01 eV too high (62%). Against 46 measured levels of main-group defects in bulk crystals, placed in the middle of such stacks' channels, HSE06 gave a value for 43, and was 0.13 eV off on average (7% of the gap). That missed our marks, but beat predicting no change between like cases. Against 24 measured levels of transition metals placed likewise, HSE06 was 0.18 eV off on average (13% of the gap). That passed our check. Against 7 measured valence offsets of heterojunctions, HSE06 was 0.12 eV off on average (23% of their size). That missed our marks, but beat predicting no change between like cases. HSE06's isotropic hyperfine couplings were a median of 22% from 9 measured ones. That missed our marks, but beat predicting no change between like cases. This stack's HSE06 barrier for holes from In₀.₅Ga₀.₅As into In₀.₅Al₀.₅As, as a mean over its interfaces, is 0.00 eV (1%) over the median of 2 laboratories' measurements. A 4×4 k-mesh moved r²SCAN's formation energies of seven defects by up to 0.03 eV (about 1%) in a stack on Si that is 12 Å wide, and a Si vacancy's by 0.18 eV (about 5%) in one of 11 Å. The search for forms had one round unless the method says two, and it can miss a lower one, above all in a glass. After one round, a harder search put some charge over 0.1 eV lower in r²SCAN in 18 of 70 random defects, by 0.55 eV on average (19% of those formation energies) and up to 1.3. After two, a third round did so in 8 of 50 others, by 0.47 eV on average (23% of those formation energies) and up to 1.0. A state with fewer than two unpaired electrons had our DFT code's light search for lower electronic states, and its standard one lowered none of 180 such states. In 139 defects, VASP's r²SCAN levels on the same structures differed by 0.02 eV on average (0.8% of the first layer's HSE06 gap).", "notes": ["In HSE06's charge +1 and 0 a neighbouring As has moved into the vacant site and left its own, which makes another defect. So a level between such a charge and another joins two different defects.", "In charge 0 the atoms ended in different forms in HSE06 and r²SCAN, so part of their difference is one of structure.", "At a level outside the gap of In₀.₅Ga₀.₅As, one of the two charges would in time give its carrier to those bands. It stays at the defect here, since this thin cell's gap is wider or its own atoms hold it."], "conventions": "Edges, levels and orbitals count from each functional's own valence edge of In₀.₅Ga₀.₅As, where that layer comes nearest to the defect. A formation energy has the Fermi level there, and exchanges atoms with tetragonal In. A solid element has its r²SCAN structure, a dense k-mesh, and no spin unless it's Cr, Mn, Fe, Co or Ni. A hybrid's energy for a metal is a doubtful zero, as the program often warned there of an unstable state, and its search lowered Co and Ni by 0.1 to 0.3 eV an atom. Atoms keep their numbers in the clean stack. The near atoms' places count from the defect's centre, with z across the layers. Each is at its periodic image nearest that, so a bond may cross the cell's edge. An IAO charge is an atom's charge in our DFT code's intrinsic atomic orbitals. A distortion includes any shift of whole layers against each other, which so small a cell can exaggerate.", "the_site_in_the_clean_stack_in_HSE06": {"atoms": [{"atom": "In106", "bonds_angstrom": ["As 2.623", "As 2.623", "As 2.623", "As 2.623"], "bond_angles_degrees": [105.0, 105.0, 111.4, 111.4, 111.4, 112.9], "iao_charge": 0.25}], "distances_between_its_neighbours_angstrom": [4.16, 4.16, 4.33, 4.33, 4.33, 4.37]}, "band_edges_eV": {"HSE06": {"In₀.₅Ga₀.₅As": {"valence": 0.0, "conduction": 0.51}, "In₀.₅Al₀.₅As": {"valence": -0.22, "conduction": 1.11}}, "HISS": {"In₀.₅Ga₀.₅As": {"valence": 0.0, "conduction": 0.83}, "In₀.₅Al₀.₅As": {"valence": -0.24, "conduction": 1.47}}, "TASK": {"In₀.₅Ga₀.₅As": {"valence": 0.0, "conduction": 0.82}, "In₀.₅Al₀.₅As": {"valence": -0.26, "conduction": 1.62}}, "r²SCAN": {"In₀.₅Ga₀.₅As": {"valence": 0.0, "conduction": 0.19}, "In₀.₅Al₀.₅As": {"valence": -0.22, "conduction": 0.85}}, "G₀W₀ from HSE06, in the bulk crystal, on HSE06's scale, with no like correction to the defect's levels": {"known_error": "G₀W₀'s edges aren't shown to be better than the hybrids'. It has no vertex terms or vibrations, its gap of Si is 1.41 eV, or 26% over the 1.12 measured at room temperature, and a start from r²SCAN made seven crystals' gaps 6 to 15% narrower.", "In₀.₅Ga₀.₅As": {"valence": -0.54, "conduction": 0.13}, "In₀.₅Al₀.₅As": {"valence": -0.81, "conduction": 0.78}}}, "lowest held charges as the Fermi level rises through the gap of In₀.₅Ga₀.₅As": {"HSE06": ["+1", "−2"], "HISS": ["+1", "−1", "−2"], "TASK": ["+1", "−1", "−2", "−3"], "r²SCAN": ["+1", "−1"]}, "charge_transition_levels": [{"charges": "+1/0", "eV": {"HSE06": 0.75, "HISS": 0.96, "TASK": 0.67, "r²SCAN": 0.36}, "against In₀.₅Ga₀.₅As": {"over the conduction edge": ["HSE06", "HISS", "r²SCAN"], "in the gap": ["TASK"]}, "in_HSE06": {"both_charges_can_be_the_lowest": false, "mass_weighted_distortion_angstrom_root_u": 6.3, "from the edges of In₀.₅Ga₀.₅As, eV": {"over_valence": 0.75, "under_conduction": -0.24}, "from the edges of In₀.₅Al₀.₅As, eV": {"over_valence": 0.97, "under_conduction": 0.36}, "at the fixed atoms of charge 0": {"vertical_level_eV": 0.29, "relaxation_energy_eV": 0.46}, "eV in a cell of twice the area": 0.78}}, {"charges": "+1/−1", "eV": {"HSE06": 0.4, "HISS": 0.5, "TASK": 0.12, "r²SCAN": 0.08}, "against In₀.₅Ga₀.₅As": {"in the gap": ["HSE06", "HISS", "TASK", "r²SCAN"]}}, {"charges": "+1/−2", "eV": {"HSE06": 0.39, "HISS": 0.52, "TASK": 0.19, "r²SCAN": 0.13}, "against In₀.₅Ga₀.₅As": {"in the gap": ["HSE06", "HISS", "TASK", "r²SCAN"]}, "in_HSE06": {"both_charges_can_be_the_lowest": true, "mass_weighted_distortion_angstrom_root_u": 26.0, "note": "The two charges differ in their bonds, so the distortion and any relaxation energy include that rebonding, which may have a barrier.", "from the edges of In₀.₅Ga₀.₅As, eV": {"over_valence": 0.39, "under_conduction": 0.12}, "from the edges of In₀.₅Al₀.₅As, eV": {"over_valence": 0.61, "under_conduction": 0.72}, "eV in a cell of twice the area": 0.42}}, {"charges": "0/−1", "eV": {"HSE06": 0.04, "HISS": 0.04, "TASK": -0.42, "r²SCAN": -0.19}, "against In₀.₅Ga₀.₅As": {"in the gap": ["HSE06", "HISS"], "under the valence edge": ["TASK", "r²SCAN"]}, "in_HSE06": {"both_charges_can_be_the_lowest": false, "mass_weighted_distortion_angstrom_root_u": 24.6, "note": "The two charges differ in their bonds, so the distortion and any relaxation energy include that rebonding, which may have a barrier.", "from the edges of In₀.₅Ga₀.₅As, eV": {"over_valence": 0.04, "under_conduction": 0.47}, "from the edges of In₀.₅Al₀.₅As, eV": {"over_valence": 0.26, "under_conduction": 1.07}, "at the fixed atoms of charge 0": {"vertical_level_eV": 1.02, "relaxation_energy_eV": 0.98}, "at the fixed atoms of charge −1": {"vertical_level_eV": -0.21, "relaxation_energy_eV": 0.25}, "eV in a cell of twice the area": 0.11}}, {"charges": "−1/−2", "eV": {"HSE06": 0.38, "HISS": 0.56, "TASK": 0.33, "r²SCAN": 0.22}, "against In₀.₅Ga₀.₅As": {"in the gap": ["HSE06", "HISS", "TASK"], "over the conduction edge": ["r²SCAN"]}, "in_HSE06": {"both_charges_can_be_the_lowest": false, "mass_weighted_distortion_angstrom_root_u": 4.0, "from the edges of In₀.₅Ga₀.₅As, eV": {"over_valence": 0.38, "under_conduction": 0.13}, "from the edges of In₀.₅Al₀.₅As, eV": {"over_valence": 0.6, "under_conduction": 0.73}, "at the fixed atoms of charge −1": {"vertical_level_eV": 0.58, "relaxation_energy_eV": 0.2}, "at the fixed atoms of charge −2": {"vertical_level_eV": 0.19, "relaxation_energy_eV": 0.19}, "eV in a cell of twice the area": 0.37}}, {"charges": "−2/−3", "eV": {"HSE06": 0.63, "HISS": 0.85, "TASK": 0.62, "r²SCAN": 0.45}, "against In₀.₅Ga₀.₅As": {"over the conduction edge": ["HSE06", "HISS", "r²SCAN"], "in the gap": ["TASK"]}, "in_HSE06": {"both_charges_can_be_the_lowest": true, "mass_weighted_distortion_angstrom_root_u": 4.2, "that without the shift of the whole In₀.₅Ga₀.₅As against the rest": 3.7, "from the edges of In₀.₅Ga₀.₅As, eV": {"over_valence": 0.63, "under_conduction": -0.11}, "from the edges of In₀.₅Al₀.₅As, eV": {"over_valence": 0.85, "under_conduction": 0.48}, "at the fixed atoms of charge −2": {"vertical_level_eV": 0.91, "relaxation_energy_eV": 0.28}, "at the fixed atoms of charge −3": {"vertical_level_eV": 0.43, "relaxation_energy_eV": 0.2}, "eV in a cell of twice the area": 0.59}}], "U = E(q+1) + E(q−1) − 2E(q), in eV, by q": {"0": {"HSE06": -0.71, "HISS": -0.92, "TASK": -1.09, "r²SCAN": -0.55}, "−1": {"HSE06": 0.34, "HISS": 0.52, "TASK": 0.75, "r²SCAN": 0.41}, "−2": {"HSE06": 0.25, "HISS": 0.29, "TASK": 0.29, "r²SCAN": 0.23}}, "charge_states": [{"charge": "+1", "formation_energy_eV": {"HSE06": 3.26, "HISS": 3.72, "r²SCAN": 3.55}, "in_HSE06": {"net_spin_moment_mu_B": 0, "atoms": [{"atom": "As97", "bonds_angstrom": {"As104": 2.471, "As119": 2.494, "As114": 2.512}, "bond_angles_degrees": [103.4, 105.5, 107.4], "iao_charge": 0.12, "iao_charge_in_the_clean_stack": -0.23}, {"atom": "As104", "bonds_angstrom": {"As97": 2.471, "Al112": 2.514, "Ga96": 2.538, "In90": 2.667}, "bond_angles_degrees": [104.7, 105.3, 106.2, 109.0, 114.1, 116.7], "iao_charge": -0.11, "iao_charge_in_the_clean_stack": -0.23}, {"atom": "As114", "bonds_angstrom": {"As97": 2.512, "Al126": 2.538, "Al110": 2.559, "In122": 2.654}, "bond_angles_degrees": [107.6, 108.4, 108.5, 109.4, 110.6, 112.3], "iao_charge": -0.17, "iao_charge_in_the_clean_stack": -0.29}, {"atom": "As119", "bonds_angstrom": {"As97": 2.494, "Al128": 2.516, "Al111": 2.554, "In121": 2.67}, "bond_angles_degrees": [104.5, 106.2, 107.8, 109.3, 112.5, 115.8], "iao_charge": -0.17, "iao_charge_in_the_clean_stack": -0.29}, {"atom": "In89", "bonds_angstrom": {"As81": 2.702, "As103": 2.706, "As87": 2.861, "Al109": 2.963}, "bond_angles_degrees": [86.8, 93.0, 101.4, 103.0, 106.3, 157.5], "iao_charge": 0.1, "iao_charge_in_the_clean_stack": 0.24}, {"atom": "Ga94", "bonds_angstrom": {"As82": 2.404, "As85": 2.416, "As102": 2.42}, "bond_angles_degrees": [115.7, 118.8, 121.7], "iao_charge": 0.24, "iao_charge_in_the_clean_stack": 0.11}, {"atom": "Al109", "bonds_angstrom": {"As113": 2.475, "As101": 2.484, "As117": 2.573, "In89": 2.963}, "bond_angles_degrees": [99.3, 99.6, 101.7, 105.1, 109.2, 139.9], "iao_charge": 0.22, "iao_charge_in_the_clean_stack": 0.33}], "distances_across_the_defect_angstrom": {"As97–As104": 2.47, "As97–As119": 2.49, "As97–As114": 2.51, "As104–As119": 3.9, "As104–As114": 3.96, "As114–As119": 4.03}, "new_bonds_angstrom": {"In89–Al109": 2.96, "As97–As104": 2.47, "As97–As114": 2.51, "As97–As119": 2.49}, "broken_bonds_angstrom": {"In89–As97": 3.65, "Ga94–As97": 4.62, "As97–Al109": 4.04}, "largest_move_of_a_host_atom_angstrom": {"within 5 Å": 2.55, "beyond": 0.24}, "included_correction_for_periodic_images_eV": 0.04, "near_atoms_angstrom": {"As97": [-0.03, -0.07, -0.1], "As114": [1.37, 1.43, 1.36], "As119": [-1.57, -1.34, 1.4], "As104": [-1.55, 1.44, -1.33], "In89": [0.56, -2.87, -2.36], "Al126": [2.83, -0.06, 2.8], "Ga96": [-2.83, -0.08, -2.91], "Al109": [2.66, -3.07, -0.28], "Al110": [2.85, 2.95, -0.07], "In90": [0.04, 2.94, -2.86], "In121": [-0.03, -2.93, 2.89], "Al111": [-2.93, -2.94, -0.06], "In122": [-0.11, 2.95, 2.95], "Al128": [-3.03, 0.05, 2.91], "Al112": [-3.01, 2.95, 0.05], "As117": [4.07, -1.56, 1.25], "As87": [-1.3, -1.6, -4.13], "Ga94": [3.27, 0.32, -3.3], "As102": [4.32, 1.5, -1.47], "As103": [-1.52, -4.37, -1.49], "As113": [1.53, -4.45, 1.43], "As82": [1.57, 1.55, -4.49], "As81": [1.61, -4.38, -4.34], "As101": [4.3, -4.47, -1.51], "As85": [4.36, -1.52, -4.42]}}, "change of HSE06's formation energy in a cell of twice the area, eV": -0.06, "higher_forms_without_the_electronic_search": {"HSE06": [{"eV_higher": 0.05, "net_spin_moment_mu_B": 0, "new_bonds_angstrom": {"As97–As119": 2.49, "As104–As119": 2.52, "Al111–In121": 3.01, "As114–As119": 2.47}, "broken_bonds_angstrom": {"Al111–As119": 4.03, "As119–In121": 3.61, "As119–Al128": 4.56}}], "r²SCAN": [{"eV_higher": 0.04, "net_spin_moment_mu_B": 0, "new_bonds_angstrom": {"As97–As119": 2.5, "As104–As119": 2.53, "Al111–In121": 3.04, "As114–As119": 2.48}, "broken_bonds_angstrom": {"Al111–As119": 4.04, "As119–In121": 3.58, "As119–Al128": 4.53}}, {"eV_higher": 0.65, "net_spin_moment_mu_B": 0}]}}, {"charge": "0", "formation_energy_eV": {"HSE06": 4.01, "HISS": 4.69, "r²SCAN": 3.91}, "in_HSE06": {"net_spin_moment_mu_B": 1, "atoms": [{"atom": "As97", "bonds_angstrom": {"As104": 2.472, "As119": 2.5, "As114": 2.514}, "bond_angles_degrees": [103.3, 105.4, 107.4], "iao_charge": 0.13, "iao_charge_in_the_clean_stack": -0.23}, {"atom": "As104", "bonds_angstrom": {"As97": 2.472, "Al112": 2.514, "Ga96": 2.543, "In90": 2.677}, "bond_angles_degrees": [104.5, 105.2, 105.9, 109.7, 113.7, 116.9], "iao_charge": -0.11, "iao_charge_in_the_clean_stack": -0.23}, {"atom": "As114", "bonds_angstrom": {"As97": 2.514, "Al126": 2.533, "Al110": 2.569, "In122": 2.648}, "bond_angles_degrees": [107.7, 108.8, 108.9, 109.0, 110.4, 112.0], "iao_charge": -0.17, "iao_charge_in_the_clean_stack": -0.29}, {"atom": "As119", "bonds_angstrom": {"As97": 2.5, "Al128": 2.509, "Al111": 2.561, "In121": 2.665}, "bond_angles_degrees": [104.4, 105.8, 107.3, 109.5, 113.0, 115.9], "iao_charge": -0.18, "iao_charge_in_the_clean_stack": -0.29}, {"atom": "Ga94", "bonds_angstrom": {"As82": 2.483, "As85": 2.502, "As102": 2.519}, "bond_angles_degrees": [103.8, 109.2, 110.5], "iao_charge": 0.01, "iao_charge_in_the_clean_stack": 0.11}, {"atom": "In89", "bonds_angstrom": {"As81": 2.714, "As103": 2.781, "As87": 2.872, "Al109": 2.937}, "bond_angles_degrees": [83.8, 92.5, 98.9, 101.6, 104.5, 162.0], "iao_charge": 0.09, "iao_charge_in_the_clean_stack": 0.24}, {"atom": "Al109", "bonds_angstrom": {"As113": 2.481, "As101": 2.481, "As117": 2.566, "In89": 2.937}, "bond_angles_degrees": [99.2, 100.2, 103.6, 105.7, 109.3, 137.3], "iao_charge": 0.24, "iao_charge_in_the_clean_stack": 0.33}], "distances_across_the_defect_angstrom": {"As97–As104": 2.47, "As97–As119": 2.5, "As97–As114": 2.51, "As104–As119": 3.9, "As104–As114": 3.97, "As114–As119": 4.04}, "new_bonds_angstrom": {"In89–Al109": 2.94, "As97–As104": 2.47, "As97–As114": 2.51, "As97–As119": 2.5}, "broken_bonds_angstrom": {"In89–As97": 3.57, "Ga94–As97": 4.09, "As97–Al109": 4.05}, "largest_move_of_a_host_atom_angstrom": {"within 5 Å": 2.54, "beyond": 0.25}, "hirshfeld_spins": {"Ga94": 0.34, "As85": 0.07, "In89": 0.07, "As82": 0.07}, "hyperfine_couplings_MHz": [{"atom": "Ga94", "isotope": "Ga-69", "isotropic": 1799.5, "principal_values": [1731.0, 1734.6, 1932.8]}, {"atom": "As85", "isotope": "As-75", "isotropic": 131.0, "principal_values": [108.2, 111.5, 173.2]}, {"atom": "As82", "isotope": "As-75", "isotropic": 120.1, "principal_values": [100.6, 104.7, 155.2]}, {"atom": "As102", "isotope": "As-75", "isotropic": 130.2, "principal_values": [118.5, 123.1, 149.0]}], "localised_orbitals": [{"eV": 0.3, "spin": "up", "filling": 1.0, "share_on_the_near_atoms": 0.41, "largest_shares": {"Ga94": 0.26, "As85": 0.06, "As82": 0.06, "In89": 0.06}}, {"eV": 1.1, "spin": "down", "filling": 0.0, "share_on_the_near_atoms": 0.41, "largest_shares": {"Ga94": 0.25, "In89": 0.06, "As85": 0.06, "As82": 0.05}}], "included_correction_for_periodic_images_eV": -0.01, "near_atoms_angstrom": {"As97": [-0.03, -0.07, -0.11], "As114": [1.37, 1.42, 1.34], "As119": [-1.58, -1.34, 1.39], "As104": [-1.55, 1.45, -1.34], "In89": [0.66, -2.74, -2.38], "Al126": [2.83, -0.06, 2.79], "Ga96": [-2.84, -0.08, -2.91], "Al109": [2.68, -3.07, -0.27], "In121": [-0.03, -2.92, 2.86], "Al110": [2.88, 2.92, -0.1], "In90": [0.05, 2.92, -2.9], "Ga94": [2.87, -0.07, -2.99], "Al111": [-2.92, -2.95, -0.09], "In122": [-0.11, 2.95, 2.92], "Al128": [-3.03, 0.05, 2.89], "Al112": [-3.01, 2.96, 0.04], "As117": [4.08, -1.55, 1.24], "As87": [-1.29, -1.58, -4.13], "As102": [4.25, 1.44, -1.52], "As103": [-1.48, -4.32, -1.54], "As113": [1.54, -4.46, 1.43], "As82": [1.61, 1.51, -4.44], "As81": [1.63, -4.36, -4.33], "As85": [4.35, -1.5, -4.41], "As101": [4.32, -4.47, -1.51]}}, "change of HSE06's formation energy in a cell of twice the area, eV": -0.03, "higher_forms_without_the_electronic_search": {"HSE06": [{"eV_higher": 0.08, "net_spin_moment_mu_B": 1}, {"eV_higher": 0.09, "net_spin_moment_mu_B": 3}], "r²SCAN": [{"eV_higher": 0.13, "net_spin_moment_mu_B": 1, "new_bonds_angstrom": {"In89–Al109": 2.96, "As97–As104": 2.48, "As97–As114": 2.53, "As97–As119": 2.51}, "broken_bonds_angstrom": {"In89–As97": 3.53, "Ga94–As97": 4.07, "As97–Al109": 4.07}}, {"eV_higher": 0.25, "net_spin_moment_mu_B": 1, "new_bonds_angstrom": {"As97–As119": 2.51, "As104–As119": 2.53, "Al111–In121": 3.03, "As114–As119": 2.49}, "broken_bonds_angstrom": {"Al111–As119": 4.07, "As119–In121": 3.41, "As119–Al128": 4.1}}]}}, {"charge": "−1", "formation_energy_eV": {"HSE06": 4.05, "HISS": 4.73, "r²SCAN": 3.71}, "in_HSE06": {"net_spin_moment_mu_B": 2, "atoms": [{"atom": "As97", "bonds_angstrom": {"Ga94": 2.482, "Al109": 2.494, "In89": 2.64}, "bond_angles_degrees": [105.4, 107.7, 112.7], "iao_charge": -0.12, "iao_charge_in_the_clean_stack": -0.23}, {"atom": "As104", "bonds_angstrom": {"Ga96": 2.482, "Al112": 2.494, "In90": 2.639}, "bond_angles_degrees": [105.5, 107.9, 112.8], "iao_charge": -0.12, "iao_charge_in_the_clean_stack": -0.23}, {"atom": "As114", "bonds_angstrom": {"Al110": 2.455, "Al126": 2.471, "In122": 2.638}, "bond_angles_degrees": [100.8, 101.0, 106.6], "iao_charge": -0.33, "iao_charge_in_the_clean_stack": -0.29}, {"atom": "As119", "bonds_angstrom": {"Al111": 2.455, "Al128": 2.47, "In121": 2.637}, "bond_angles_degrees": [100.7, 100.9, 106.4], "iao_charge": -0.34, "iao_charge_in_the_clean_stack": -0.29}], "distances_across_the_defect_angstrom": {"As97–As114": 3.59, "As104–As119": 3.6, "As114–As119": 3.85, "As97–As119": 3.95, "As104–As114": 3.96, "As97–As104": 4.16}, "largest_move_of_a_host_atom_angstrom": {"within 5 Å": 0.41, "beyond": 0.12}, "hirshfeld_spins": {"As104": 0.49, "As97": 0.48, "As114": 0.14, "As119": 0.13}, "hyperfine_couplings_MHz": [{"atom": "As97", "isotope": "As-75", "isotropic": 188.6, "principal_values": [105.9, 107.4, 352.5]}, {"atom": "As104", "isotope": "As-75", "isotropic": 186.0, "principal_values": [102.4, 103.8, 351.9]}, {"atom": "As114", "isotope": "As-75", "isotropic": 152.6, "principal_values": [131.6, 133.5, 192.8]}, {"atom": "As119", "isotope": "As-75", "isotropic": 148.0, "principal_values": [128.1, 130.0, 186.0]}], "localised_orbitals": [{"eV": -0.21, "spin": "up", "filling": 1.0, "share_on_the_near_atoms": 0.35, "largest_shares": {"As104": 0.1, "As119": 0.09, "As114": 0.04, "As88": 0.03}}, {"eV": -0.17, "spin": "down", "filling": 1.0, "share_on_the_near_atoms": 0.48, "largest_shares": {"As119": 0.15, "As114": 0.14, "Al111": 0.03, "Al110": 0.03}}, {"eV": 0.56, "spin": "down", "filling": 0.0, "share_on_the_near_atoms": 0.68, "largest_shares": {"As97": 0.17, "As104": 0.16, "As114": 0.09, "As119": 0.08}}, {"eV": 0.71, "spin": "down", "filling": 0.0, "share_on_the_near_atoms": 0.69, "largest_shares": {"As104": 0.24, "As97": 0.23}}], "included_correction_for_periodic_images_eV": 0.03, "near_atoms_angstrom": {"As114": [1.47, 1.24, 1.17], "As119": [-1.48, -1.23, 1.17], "As97": [1.58, -1.35, -1.33], "As104": [-1.59, 1.35, -1.33], "In122": [0.06, 2.79, 2.77], "In121": [-0.08, -2.79, 2.77], "In89": [-0.01, -2.87, -2.79], "In90": [0.0, 2.87, -2.79], "Al126": [2.89, 0.05, 2.8], "Al128": [-2.91, -0.05, 2.8], "Al110": [2.91, 2.89, 0.06], "Al111": [-2.93, -2.88, 0.06], "Ga94": [2.95, 0.02, -2.88], "Ga96": [-2.97, -0.02, -2.88], "Al109": [2.94, -2.93, 0.03], "Al112": [-2.96, 2.93, 0.03], "As117": [4.33, -1.49, 1.48]}}, "change of HSE06's formation energy in a cell of twice the area, eV": 0.04, "higher_forms_without_the_electronic_search": {"r²SCAN": [{"eV_higher": 0.2, "net_spin_moment_mu_B": 0}, {"eV_higher": 0.98, "net_spin_moment_mu_B": 0, "new_bonds_angstrom": {"As97–As119": 2.51, "As104–As119": 2.54, "Al111–In121": 2.81, "As114–As119": 2.5, "In121–Al128": 2.79}, "broken_bonds_angstrom": {"Al111–As119": 4.03, "As113–In121": 3.38, "As119–In121": 3.21, "As119–Al128": 4.08, "In121–As129": 3.16}}, {"eV_higher": 1.25, "net_spin_moment_mu_B": 2, "new_bonds_angstrom": {"In89–Al109": 3.03, "As97–As104": 2.48, "As97–As114": 2.77, "As97–As119": 2.49}, "broken_bonds_angstrom": {"In89–As97": 3.06, "Ga94–As97": 3.98, "As97–Al109": 4.07}}]}}, {"charge": "−2", "formation_energy_eV": {"HSE06": 4.43, "HISS": 5.29, "r²SCAN": 3.93}, "in_HSE06": {"net_spin_moment_mu_B": 1, "atoms": [{"atom": "As97", "bonds_angstrom": {"Ga94": 2.486, "Al109": 2.496, "In89": 2.637}, "bond_angles_degrees": [107.0, 108.6, 114.5], "iao_charge": -0.1, "iao_charge_in_the_clean_stack": -0.23}, {"atom": "As104", "bonds_angstrom": {"Ga96": 2.443, "Al112": 2.465, "In90": 2.594}, "bond_angles_degrees": [99.4, 102.4, 104.7], "iao_charge": -0.27, "iao_charge_in_the_clean_stack": -0.23}, {"atom": "As114", "bonds_angstrom": {"Al126": 2.457, "Al110": 2.46, "In122": 2.627}, "bond_angles_degrees": [100.0, 101.3, 106.8], "iao_charge": -0.34, "iao_charge_in_the_clean_stack": -0.29}, {"atom": "As119", "bonds_angstrom": {"Al111": 2.449, "Al128": 2.456, "In121": 2.594}, "bond_angles_degrees": [101.3, 101.4, 104.2], "iao_charge": -0.36, "iao_charge_in_the_clean_stack": -0.29}], "distances_across_the_defect_angstrom": {"As104–As119": 3.52, "As97–As114": 3.61, "As104–As114": 3.79, "As114–As119": 3.8, "As97–As119": 3.96, "As97–As104": 4.02}, "largest_move_of_a_host_atom_angstrom": {"within 5 Å": 0.42, "beyond": 0.13}, "hirshfeld_spins": {"As97": 0.52}, "hyperfine_couplings_MHz": [{"atom": "As97", "isotope": "As-75", "isotropic": 349.6, "principal_values": [166.2, 169.7, 713.0]}, {"atom": "As114", "isotope": "As-75", "isotropic": 233.5, "principal_values": [210.9, 212.9, 276.7]}, {"atom": "As81", "isotope": "As-75", "isotropic": 24.9, "principal_values": [7.8, 8.3, 58.7]}, {"atom": "As85", "isotope": "As-75", "isotropic": 28.6, "principal_values": [14.4, 15.2, 56.1]}], "localised_orbitals": [{"eV": -0.02, "spin": "down", "filling": 1.0, "share_on_the_near_atoms": 0.51, "largest_shares": {"As114": 0.17, "As119": 0.14, "Al110": 0.03, "Al111": 0.03}}, {"eV": 0.0, "spin": "up", "filling": 1.0, "share_on_the_near_atoms": 0.39, "largest_shares": {"As97": 0.12, "As114": 0.12, "As81": 0.04, "In122": 0.03}}, {"eV": 0.2, "spin": "up", "filling": 1.0, "share_on_the_near_atoms": 0.6, "largest_shares": {"As104": 0.23, "As119": 0.17, "As88": 0.04, "In121": 0.04}}, {"eV": 0.23, "spin": "down", "filling": 1.0, "share_on_the_near_atoms": 0.61, "largest_shares": {"As104": 0.24, "As119": 0.15, "As88": 0.04, "In121": 0.04}}, {"eV": 0.92, "spin": "down", "filling": 0.0, "share_on_the_near_atoms": 0.69, "largest_shares": {"As97": 0.43}}], "included_correction_for_periodic_images_eV": 0.13, "near_atoms_angstrom": {"As114": [1.49, 1.2, 1.18], "As119": [-1.4, -1.28, 1.21], "As104": [-1.43, 1.25, -1.25], "As97": [1.61, -1.37, -1.36], "In122": [0.08, 2.77, 2.74], "Al128": [-2.86, -0.09, 2.78], "In89": [-0.03, -2.85, -2.8], "In90": [-0.11, 2.87, -2.77], "In121": [-0.09, -2.85, 2.81], "Al126": [2.91, 0.05, 2.81], "Ga96": [-2.91, 0.12, -2.84], "Al111": [-2.88, -2.87, 0.08], "Al112": [-2.88, 2.87, -0.09], "Al110": [2.9, 2.87, 0.05], "Ga94": [2.95, 0.05, -2.89], "Al109": [2.96, -2.94, 0.05], "As117": [4.35, -1.49, 1.49]}}, "change of HSE06's formation energy in a cell of twice the area, eV": 0.03}, {"charge": "−3", "formation_energy_eV": {"HSE06": 5.06, "HISS": 6.14, "r²SCAN": 4.38}, "in_HSE06": {"net_spin_moment_mu_B": 0, "atoms": [{"atom": "As97", "bonds_angstrom": {"Ga94": 2.447, "Al109": 2.454, "In89": 2.596}, "bond_angles_degrees": [100.0, 101.8, 105.6], "iao_charge": -0.26, "iao_charge_in_the_clean_stack": -0.23}, {"atom": "As104", "bonds_angstrom": {"Ga96": 2.447, "Al112": 2.454, "In90": 2.596}, "bond_angles_degrees": [100.0, 101.8, 105.6], "iao_charge": -0.26, "iao_charge_in_the_clean_stack": -0.23}, {"atom": "As114", "bonds_angstrom": {"Al126": 2.448, "Al110": 2.457, "In122": 2.591}, "bond_angles_degrees": [100.7, 102.5, 105.2], "iao_charge": -0.34, "iao_charge_in_the_clean_stack": -0.29}, {"atom": "As119", "bonds_angstrom": {"Al128": 2.449, "Al111": 2.457, "In121": 2.592}, "bond_angles_degrees": [100.8, 102.5, 105.2], "iao_charge": -0.34, "iao_charge_in_the_clean_stack": -0.29}], "distances_across_the_defect_angstrom": {"As104–As119": 3.49, "As97–As114": 3.49, "As97–As119": 3.77, "As104–As114": 3.77, "As114–As119": 3.79, "As97–As104": 3.84}, "largest_move_of_a_host_atom_angstrom": {"within 5 Å": 0.38, "beyond": 0.1}, "localised_orbitals": [{"eV": 0.17, "spin": "both", "filling": 1.0, "share_on_the_near_atoms": 0.52, "largest_shares": {"As119": 0.15, "As114": 0.15, "Al110": 0.03, "Al111": 0.03}}, {"eV": 0.44, "spin": "both", "filling": 1.0, "share_on_the_near_atoms": 0.64, "largest_shares": {"As119": 0.12, "As114": 0.12, "As104": 0.11, "As97": 0.1}}, {"eV": 0.48, "spin": "both", "filling": 1.0, "share_on_the_near_atoms": 0.6, "largest_shares": {"As97": 0.17, "As104": 0.17, "As114": 0.05, "As119": 0.04}}], "included_correction_for_periodic_images_eV": 0.28, "near_atoms_angstrom": {"As114": [1.42, 1.25, 1.21], "As119": [-1.42, -1.25, 1.21], "As97": [1.45, -1.25, -1.22], "As104": [-1.45, 1.25, -1.22], "In90": [-0.1, 2.84, -2.76], "In89": [0.09, -2.84, -2.76], "In121": [-0.09, -2.84, 2.77], "In122": [0.09, 2.84, 2.77], "Al126": [2.88, 0.07, 2.79], "Al128": [-2.88, -0.07, 2.79], "Ga94": [2.89, -0.1, -2.83], "Ga96": [-2.89, 0.1, -2.83], "Al110": [2.88, 2.86, 0.06], "Al111": [-2.88, -2.86, 0.06], "Al109": [2.9, -2.89, -0.09], "Al112": [-2.9, 2.89, -0.09], "As117": [4.3, -1.49, 1.45]}}, "change of HSE06's formation energy in a cell of twice the area, eV": -0.01}], "charges_tried_and_not_held": {"r²SCAN": {"+3": "a hole lay in the stack's own filled states, wholly or in part", "+2": "a hole lay in the stack's own filled states, wholly or in part"}}, "agreement_of_the_functionals": {"formation_energies_of_one_sign": "5 of 5"}, "run_times": ["r²SCAN relaxation in our DFT code (192 atoms): 98 s on 16 vCPUs (AMD EPYC).", "search of the defect's forms with the learned potential PET-MAD, 2 runs (191 atoms): 142 to 163 s each on 16 vCPUs (AMD EPYC, Intel Xeon).", "r²SCAN single point with a search for lower states in our DFT code (192 atoms): 137 s on 32 vCPUs (AMD EPYC).", "r²SCAN rough single points on the proposed forms in our DFT code, 8 runs (191 atoms): 250 to 354 s each on 16 vCPUs (AMD EPYC 9755, Intel Xeon 6975P-C).", "r²SCAN relaxation in our DFT code, 56 runs (191 to 192 atoms): 13 to 72 s each on one H100.", "relaxations with a learned potential, and not DFT, 10 runs (191 atoms): 5 to 10 s each on one shared H100.", "r²SCAN single point with a search for lower states in our DFT code, 5 runs (191 atoms): 17 to 41 s each on one H100.", "HSE06 relaxation in our DFT code (192 atoms): 211 s on 32 vCPUs (AMD EPYC).", "HSE06 single point with a search for lower states in our DFT code (192 atoms): 59 s on one H200.", "HSE06 relaxation in our DFT code, 14 runs (191 to 384 atoms): 23 to 164 s each on one H100.", "HSE06 single point with a search for lower states in our DFT code, 12 runs (191 atoms): 62 to 379 s each on one H100.", "HISS single point with a search for lower states in our DFT code, 6 runs (191 to 192 atoms): 75 to 139 s each on one H100.", "TASK single point with a search for lower states in our DFT code, 5 runs (191 atoms): 18 to 35 s each on one H100.", "TASK single point with a search for lower states in our DFT code (192 atoms): 144 s on 32 vCPUs (AMD EPYC)."]}